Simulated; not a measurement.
{"material": "R-3m PdCoO₂(01-12) on R3m NiS(11-20)", "family": "joints between two conductors", "design": {"substrate": "NiS", "film": "PdCoO2", "fit": 1}, "method": "One abrupt interface between two stoichiometric slabs in vacuum, at 0 K, with the film strained to the substrate. Each crystal was relaxed beforehand in r²SCAN+rVV10 in VASP. The learned potential PET-MAD ranked its faces and endings, and with D3 chose the arrangement, and but for a ferromagnet set the film's thinning and inner displacements and each slab's far face, which DFT holds as they are. r²SCAN+rVV10 in our DFT code (PAW, 480 eV, dipole correction) relaxed up to 6 Å on each side of the interface, and the same atoms of each slab alone, for up to three pairs of endings. The values are those of the pair with the highest work of separation less what its two cuts cost in the potential.", "check_against_measurements": {"summary": "The works were compared with published values for 30 pairs. The 6 pairs of solid elements, whose values rest on estimated surface energies, were 0.27 J/m² off (root mean square), but the 24 of a metal on a carbide, nitride or boride, mostly measured as liquid drops and then raised by 28% (the median by which the solid metals' calculated surface energies exceed their liquids' measured surface tensions), were 1.3 J/m² too high on average, and their differences hardly beat predicting none (1.15 against 1.26 J/m²). The work functions of 41 faces, nearly all of elements, were 0.31 eV off, and 0.11 eV too low on average. Works between other compounds, and the distance, are unchecked. About a fifth of the library was added after this comparison: most of its magnets, ordered alloys and semimetals, every crystal of over 24 atoms, and those with Pr, Nd or a noble gas.", "properties": {"work of separation": {"bar": "missed, with an error in a change of 1.18 J/m², against a bar of 0.45 and 1.44 for predicting no change", "least_change_taken_as_resolved": "1.45 J/m²"}, "contact potential": {"bar": "missed, with an error in a change of 0.41 eV, against a bar of 0.30 and 0.82 for predicting no change", "least_change_taken_as_resolved": "0.45 eV"}}}, "warnings": ["Nothing tests whether the two crystals would react, or whether this interface could be grown. Other faces, endings or oxygen contents can give very different values."], "caution": "Some of these results are doubtful; see the notes after them.", "substrate": {"formula": "NiS", "space_group": "R3m", "lattice_lengths_A": [9.471, 9.471, 3.118], "face": "(11-20)", "cells_in_the_ending": 1, "outer_planes_before_relaxing": "S, Ni at 0.3 Å, NiS at 1.6 Å, Ni at 2.8 Å", "bare_work_function_eV": 5.51}, "film": {"formula": "PdCoO2", "space_group": "R-3m", "lattice_lengths_A": [2.817, 2.817, 17.74], "face": "(01-12)", "cells_in_the_ending": 1, "outer_planes_before_relaxing": "O, PdCo at 0.5 Å, O at 1.1 Å, O at 2.4 Å", "bare_work_function_eV": 5.08}, "fit": "4 cells of PdCoO₂(01-12) on 4 of NiS(11-20), with [2-1-10] along [1-10-1], in 68.2 Å² and 152 atoms; the film is strained by +1.3% and −2.6% in the plane and +0.6% along its normal", "values": {"work_of_separation_J_per_m2": 1.27, "shortest_distance_across_A": 1.96, "contact_potential_eV": -0.43}, "standard_errors": {"work_of_separation_J_per_m2": 0.03, "contact_potential_eV": 0.07, "shortest_distance_across_A": 0.03}, "definitions": {"work_of_separation_J_per_m2": "The energy to part the interface into two relaxed slabs, with the film still strained.", "shortest_distance_across_A": "The shortest distance between an atom of the substrate and one of the film.", "contact_potential_eV": "The film's work function less the substrate's, on the bare faces that join.", "standard_errors": "Rough allowances for tied endings, a field in a slab or charge in r²SCAN's bands. They aren't statistical, and leave out the method's own error."}, "search": ["the learned potential PET-MAD, with D3's dispersion, relaxed 48 placings of 3 pairs of endings, and has a work of separation of 1.28 J/m² for this one", "NiS ends, before relaxing and in one cell of its face, in S, Ni at 0.3 Å, NiS at 1.6 Å, Ni at 2.8 Å", "PdCoO₂ ends, before relaxing and in one cell of its face, in O, PdCo at 0.5 Å, O at 1.1 Å, O at 2.4 Å"], "other_endings": ["in the same DFT with NiS ending in NiS, Ni at 1.2 Å, S at 1.6 Å, which ranks 0.01 J/m² behind: contact potential −0.28 eV and work of separation 1.20 J/m²", "in the same DFT with NiS ending in Ni, S at 0.3 Å, S at 1.9 Å, Ni at 2.2 Å, which ranks 0.04 J/m² behind: contact potential −0.58 eV and work of separation 1.17 J/m²", "another pair of endings ties with the first, in this ranking or in the potential's alone, so its values could have come first"], "bonding": "shortest distance across 1.96 Å (O–Ni, the film's atom first); contacts within 1.17 times their covalent radii and 0.7 Å of both atoms' shortest: O–Ni 2.9 per nm² at 1.96–2.06 Å, Co–S 2.9 per nm² at 2.20–2.39 Å, Pd–S 4.4 per nm² at 2.41–2.68 Å, Co–Ni 2.9 per nm² at 2.59–2.61 Å, Pd–Ni 2.9 per nm² at 2.69–2.79 Å", "structure": {"cell_A": [[-1.039, 5.468, 0.0], [-12.47, 0.0, 0.0], [0.0, 0.0, 38.4]], "symbols": "S Ni Ni S Ni S S Ni Ni S Ni S S Ni Ni S Ni S S Ni Ni S Ni S S Ni Ni S Ni S S Ni Ni S Ni S S Ni Ni S Ni S S Ni Ni S Ni S S Ni Ni S Ni S S Ni Ni S Ni S S Ni Ni S Ni S S Ni Ni S Ni S O Co Pd O O Co Pd O O Co Pd O O Co Pd O O Co Pd O O Co Pd O O Co Pd O O Co Pd O O Co Pd O O Co Pd O O Co Pd O O Co Pd O O Co Pd O O Co Pd O O Co Pd O O Co Pd O O Co Pd O O Co Pd O O Co Pd O O Co Pd O", "substrate_atoms": 72, "positions_from_the_learned_potential_A": [[-8.24, 0.68, 6.75], [-7.76, 4.71, 7.38], [-9.47, 1.38, 8.5], [-9.33, 3.53, 8.3], [-7.27, 4.8, 9.84], [-7.89, 0.95, 10.06], [-9.95, 3.65, 11.65], [-8.32, 2.01, 11.99], [-8.32, 4.17, 13.24], [-6.83, 0.89, 13.24], [-8.32, 2.01, 14.49], [-9.94, 3.64, 14.8], [-7.83, 0.86, 16.36], [-7.19, 4.75, 16.79], [-9.33, 1.39, 17.94], [-8.97, 3.55, 17.86], [-7.68, 4.49, 19.32], [-7.87, 0.79, 19.48], [-5.13, 0.68, 6.75], [-4.64, 4.71, 7.38], [-6.36, 1.38, 8.5], [-6.22, 3.53, 8.3], [-4.15, 4.8, 9.84], [-4.78, 0.95, 10.06], [-6.83, 3.65, 11.65], [-5.2, 2.01, 11.99], [-5.2, 4.17, 13.24], [-3.71, 0.89, 13.24], [-5.2, 2.01, 14.49], [-6.81, 3.64, 14.86], [-4.76, 0.98, 16.45], [-4.22, 4.82, 16.72], [-6.19, 1.4, 18.11], [-5.89, 3.68, 18.28], [-4.22, 4.91, 19.21], [-4.46, 1.29, 19.6], [-2.01, 0.68, 6.75], [-1.52, 4.71, 7.38], [-3.24, 1.38, 8.5], [-3.1, 3.53, 8.3], [-1.03, 4.8, 9.84], [-1.66, 0.95, 10.06], [-3.71, 3.65, 11.65], [-2.08, 2.01, 11.99], [-2.08, 4.17, 13.24], [-0.59, 0.89, 13.24], [-2.08, 2.01, 14.49], [-3.72, 3.67, 14.84], [-1.63, 0.91, 16.36], [-1.06, 4.75, 16.76], [-3.03, 1.55, 17.94], [-2.74, 3.72, 18.0], [-1.1, 4.68, 19.28], [-1.58, 1.03, 19.52], [-11.36, 0.68, 6.75], [-10.88, 4.71, 7.38], [-12.59, 1.38, 8.5], [-12.45, 3.53, 8.3], [-10.38, 4.8, 9.84], [-11.01, 0.95, 10.06], [-13.06, 3.65, 11.65], [-11.43, 2.01, 11.99], [-11.43, 4.17, 13.24], [-9.95, 0.89, 13.24], [-11.43, 2.01, 14.49], [-13.07, 3.65, 14.84], [-10.99, 0.9, 16.38], [-10.42, 4.73, 16.66], [-12.42, 1.41, 18.01], [-12.07, 3.58, 18.02], [-10.43, 4.66, 19.12], [-10.8, 0.84, 19.52], [-12.01, 4.15, 31.65], [-10.2, 0.24, 31.1], [-1.36, 3.7, 31.07], [-9.78, 4.59, 30.64], [-10.57, 0.18, 29.3], [-10.22, 4.5, 28.78], [-1.01, 5.18, 28.75], [-8.32, 0.62, 28.23], [-10.71, 4.41, 26.95], [-8.81, 0.53, 26.41], [-12.57, 3.95, 26.41], [-8.46, 4.86, 25.86], [-9.28, 0.45, 24.58], [-8.94, 4.78, 24.03], [-12.18, 5.44, 24.07], [-1.58, 4.96, 23.53], [-9.41, 4.7, 22.19], [-1.99, 4.89, 21.73], [-11.28, 4.21, 21.64], [-13.17, 3.78, 21.03], [-11.49, 1.41, 31.65], [-10.72, 2.98, 31.1], [-0.84, 0.97, 31.07], [-9.26, 1.85, 30.64], [-11.09, 2.91, 29.3], [-9.7, 1.77, 28.78], [-0.49, 2.45, 28.75], [-8.84, 3.36, 28.23], [-10.19, 1.68, 26.95], [-9.33, 3.27, 26.41], [-12.05, 1.21, 26.41], [-7.94, 2.12, 25.87], [-9.8, 3.18, 24.58], [-8.4, 2.03, 24.04], [-11.67, 2.73, 24.04], [-1.07, 2.28, 23.49], [-8.85, 1.97, 22.21], [-1.48, 2.12, 21.63], [-10.73, 1.51, 21.81], [-12.55, 1.0, 21.42], [-5.51, 2.78, 31.65], [-4.75, 4.35, 31.1], [-7.34, 2.33, 31.07], [-3.28, 3.22, 30.64], [-5.11, 4.28, 29.3], [-3.73, 3.13, 28.78], [-6.98, 3.82, 28.75], [-2.87, 4.72, 28.23], [-4.21, 3.04, 26.95], [-3.35, 4.63, 26.41], [-6.08, 2.58, 26.41], [-1.97, 3.49, 25.86], [-3.83, 4.54, 24.57], [-2.45, 3.39, 24.02], [-5.68, 4.08, 24.02], [-7.55, 3.63, 23.53], [-2.9, 3.28, 22.14], [-7.97, 3.56, 21.72], [-4.79, 2.84, 21.67], [-6.64, 2.45, 21.2], [-4.99, 0.04, 31.65], [-4.23, 1.61, 31.1], [-7.86, 5.07, 31.07], [-2.76, 0.48, 30.64], [-4.59, 1.55, 29.3], [-3.21, 0.4, 28.78], [-6.46, 1.08, 28.75], [-2.35, 1.99, 28.23], [-3.7, 0.31, 26.95], [-2.83, 1.9, 26.41], [-6.6, 5.31, 26.41], [-1.45, 0.75, 25.87], [-3.31, 1.8, 24.58], [-1.92, 0.67, 24.05], [-5.17, 1.34, 24.05], [-7.03, 0.88, 23.5], [-2.38, 0.56, 22.24], [-7.47, 0.85, 21.64], [-4.25, 0.06, 21.69], [-7.16, 5.06, 21.1]], "relaxed_positions_A": [[-8.24, 0.68, 6.75], [-7.76, 4.71, 7.38], [-9.47, 1.38, 8.5], [-9.33, 3.53, 8.3], [-7.27, 4.8, 9.84], [-7.89, 0.95, 10.06], [-9.95, 3.65, 11.65], [-8.32, 2.01, 11.99], [-8.32, 4.17, 13.24], [-6.83, 0.89, 13.24], [-8.32, 2.01, 14.49], [-9.94, 3.64, 14.81], [-7.83, 0.86, 16.37], [-7.23, 4.73, 16.79], [-9.37, 1.39, 17.91], [-8.99, 3.54, 17.89], [-7.69, 4.52, 19.32], [-7.91, 0.8, 19.49], [-5.13, 0.68, 6.75], [-4.64, 4.71, 7.38], [-6.36, 1.38, 8.5], [-6.22, 3.53, 8.3], [-4.15, 4.8, 9.84], [-4.78, 0.95, 10.06], [-6.83, 3.65, 11.65], [-5.2, 2.01, 11.99], [-5.2, 4.17, 13.24], [-3.71, 0.89, 13.24], [-5.2, 2.01, 14.49], [-6.81, 3.65, 14.86], [-4.76, 0.96, 16.43], [-4.19, 4.82, 16.69], [-6.22, 1.37, 18.08], [-5.94, 3.65, 18.29], [-4.26, 4.92, 19.18], [-4.49, 1.27, 19.55], [-2.01, 0.68, 6.75], [-1.52, 4.71, 7.38], [-3.24, 1.38, 8.5], [-3.1, 3.53, 8.3], [-1.03, 4.8, 9.84], [-1.66, 0.95, 10.06], [-3.71, 3.65, 11.65], [-2.08, 2.01, 11.99], [-2.08, 4.17, 13.24], [-0.59, 0.89, 13.24], [-2.08, 2.01, 14.49], [-3.72, 3.66, 14.84], [-1.64, 0.93, 16.35], [-1.08, 4.75, 16.76], [-3.06, 1.55, 17.91], [-2.76, 3.71, 18.02], [-1.12, 4.71, 19.27], [-1.61, 1.03, 19.5], [-11.36, 0.68, 6.75], [-10.88, 4.71, 7.38], [-12.59, 1.38, 8.5], [-12.45, 3.53, 8.3], [-10.38, 4.8, 9.84], [-11.01, 0.95, 10.06], [-13.06, 3.65, 11.65], [-11.43, 2.01, 11.99], [-11.43, 4.17, 13.24], [-9.95, 0.89, 13.24], [-11.43, 2.01, 14.49], [-13.07, 3.65, 14.84], [-11.0, 0.89, 16.37], [-10.42, 4.72, 16.67], [-12.45, 1.42, 17.97], [-12.09, 3.59, 18.02], [-10.46, 4.67, 19.12], [-10.82, 0.87, 19.5], [-11.98, 4.14, 31.66], [-10.18, 0.24, 31.1], [-1.34, 3.7, 31.07], [-9.75, 4.59, 30.64], [-10.55, 0.18, 29.3], [-10.2, 4.5, 28.78], [-0.98, 5.18, 28.75], [-8.3, 0.62, 28.23], [-10.69, 4.41, 26.95], [-8.78, 0.53, 26.41], [-12.55, 3.95, 26.41], [-8.44, 4.86, 25.87], [-9.27, 0.45, 24.58], [-8.92, 4.78, 24.03], [-12.16, 5.43, 24.07], [-1.56, 4.95, 23.54], [-9.4, 4.71, 22.2], [-1.98, 4.88, 21.73], [-11.27, 4.2, 21.64], [-13.16, 3.75, 21.04], [-11.46, 1.41, 31.66], [-10.7, 2.98, 31.1], [-0.82, 0.97, 31.07], [-9.23, 1.85, 30.64], [-11.06, 2.91, 29.3], [-9.68, 1.77, 28.78], [-0.46, 2.45, 28.75], [-8.82, 3.36, 28.23], [-10.17, 1.68, 26.95], [-9.3, 3.27, 26.41], [-12.03, 1.21, 26.41], [-7.92, 2.12, 25.87], [-9.79, 3.18, 24.58], [-8.39, 2.04, 24.04], [-11.65, 2.73, 24.05], [-1.05, 2.27, 23.49], [-8.85, 1.98, 22.22], [-1.48, 2.11, 21.63], [-10.74, 1.51, 21.83], [-12.55, 0.99, 21.44], [-5.49, 2.78, 31.66], [-4.72, 4.35, 31.1], [-7.31, 2.33, 31.07], [-3.26, 3.22, 30.64], [-5.09, 4.28, 29.3], [-3.71, 3.13, 28.78], [-6.96, 3.82, 28.75], [-2.84, 4.72, 28.23], [-4.19, 3.04, 26.95], [-3.33, 4.63, 26.41], [-6.06, 2.58, 26.41], [-1.94, 3.48, 25.86], [-3.81, 4.54, 24.58], [-2.44, 3.38, 24.02], [-5.66, 4.09, 24.04], [-7.54, 3.64, 23.53], [-2.89, 3.28, 22.15], [-7.97, 3.57, 21.71], [-4.79, 2.85, 21.69], [-6.64, 2.46, 21.19], [-4.97, 0.04, 31.66], [-4.2, 1.61, 31.1], [-7.83, 5.07, 31.07], [-2.74, 0.48, 30.64], [-4.57, 1.55, 29.3], [-3.19, 0.4, 28.78], [-6.44, 1.08, 28.75], [-2.32, 1.99, 28.23], [-3.67, 0.31, 26.95], [-2.81, 1.9, 26.41], [-6.58, 5.31, 26.41], [-1.42, 0.75, 25.88], [-3.29, 1.8, 24.58], [-1.9, 0.66, 24.05], [-5.16, 1.34, 24.06], [-7.01, 0.89, 23.51], [-2.37, 0.55, 22.25], [-7.47, 0.86, 21.64], [-4.25, 0.06, 21.7], [-7.15, 5.08, 21.12]], "largest_force_eV_per_A": 0.027}, "notes_on_the_results": {"known_limit": "Where a line on other endings gives only their values, their warnings weren't printed. Such an ending may have a field, charge in its bands, next to no gap or rearranged atoms, as about half of those in a test of junctions did. "}, "run_times": ["structure search with the learned potential PET-MAD and D3 (152 atoms): 475 s on 16 vCPUs (AMD EPYC).", "r²SCAN+rVV10 relaxation of a slab in our DFT code, 7 runs (72 to 152 atoms): 91 to 1,478 s each on 16 vCPUs (AMD EPYC, Intel Xeon).", "r²SCAN+rVV10 single point of a slab in our DFT code, 7 runs (72 to 152 atoms): 60 to 1,403 s each on 16 vCPUs (AMD EPYC, Intel Xeon)."]}